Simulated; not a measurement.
{"formula": "Sc3Mg2Ni2", "space_group": "Cmmm", "property": "plasma frequency and Fermi velocity", "method": {"name": "r²SCAN", "program": "The DFT code and BoltzTraP2 26.3.1", "known_error": "In our tests on 28 metals, its plasma frequencies missed the measured ones by 13% in the median and were mostly too high, most of all in the magnets Fe and FeSn, at 1.7 and 2.6 times the measured."}, "notes": ["BoltzTraP2 interpolated the bands from 990 irreducible k-points. The sums over the Fermi surface are at 300 K, without spin–orbit coupling. The plasma frequency is Drude's, unscreened. All electrons are taken to have one mean free path λ, which isn't calculated. Correlations that make electrons heavier are left out.", "These are the figures of the magnetic order that is given, and can change much with that order.", "The remaining notes are on the crystal's structure and ground state.", "r²SCAN can give a metal moments that are too large, or that the real one lacks, and can choose the wrong order."], "caution": "The crystal's structure or ground state is in some doubt; see the notes after the results.", "structure": {"cell": {"a": 3.661, "b": 21.687, "c": 3.43}, "sites": [["Sc", "2a", 0, 0, 0], ["Sc", "4i", 0, 0.1801, 0], ["Mg", "4j", 0, 0.4115, 0.5], ["Ni", "4j", 0, 0.2838, 0.5]], "relaxed_in": "r²SCAN", "starting_structure": "a calculated one from the Alexandria database"}, "values": {"plasma_frequency_eV": 3.06, "rms_fermi_velocity_1e5_m_per_s": 3.5, "resistivity_times_mean_free_path_1e-16_ohm_m2": 20.6, "lowest_plasma_frequency_eV": 2.27, "highest_plasma_frequency_eV": 3.46, "resistivity_times_mean_free_path_along_best_axis_1e-16_ohm_m2": 16.5, "resistivity_times_mean_free_path_along_worst_axis_1e-16_ohm_m2": 34.7}, "ground_state": {"method": "r²SCAN", "program": "dft", "energy_above_hull_meV_per_atom": 44, "magnetic_order": "antiferromagnetic", "kind_of_order_is_decided_in_this_method": false}, "notes_on_the_results": {"notes": ["The plasma frequency is 3.46 eV along a, 3.32 along c and 2.27 along b, with a root mean square of 3.06. On their own k-mesh, these sums have 0.57 states per eV and atom at the Fermi level.", "The resistivity times λ is 16.5 × 10⁻¹⁶ Ω m² along a, 17.9 along c and 34.7 along b, with a harmonic mean of 20.6.", "The remaining notes are on the crystal's structure and ground state.", "The magnetic order is undecided, since the lowest states are too close to rank with confidence."]}, "run_times": {"this_property": ["r²SCAN single point with band energies, 8 runs (14 atoms, 336 k-points, spin-polarised): from 37 s (bands at 72 k-points) to 80 s (bands at 495 k-points) on 16 vCPUs (AMD EPYC), summing to 7.9 min.", "BoltzTraP2, band interpolation and Boltzmann transport, 4 runs (14 atoms, 28 bands): from 6 s (161 irreducible k-points) to 15 s (990 irreducible k-points) on 4 vCPUs (AMD EPYC), summing to 36 s.", "Together these used 2.2 vCPU-hours."]}}